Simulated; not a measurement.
{"formula": "Sr2CuAl2", "space_group": "Immm", "property": "relaxed structure and formation energy", "method": {"name": "r²SCAN", "program": "dft", "known_error": "On alloys and other crystals with few anions or none in our tests, it missed measured formation enthalpies by 0.05 eV per atom and volumes by 1.5% on average. Its competing phases and elements may have used any of our builds. Put on one zero, their energies agreed within 0.13 meV per atom in nine of ten, but about one magnetic run in fifty ended in another state."}, "notes": ["A learned potential took the relaxation's first steps, and DFT finished it. No distortion of lower symmetry was looked for, except any that an order of spins or orbitals brings, so the crystal may be unstable against one.", "The hull is built from a list of measured and predicted phases of these elements, in the same method. Most of those were relaxed by a learned potential and then loosely by DFT, which in a few left the potential's cell as it was.", "In our tests the cohesive energies of 22 transition metals missed by 0.4 eV per atom on average, and a compound carries its elements' errors in proportion.", "The states at the Fermi level are averaged over about 0.1 eV.", "The formation energy is relative to fcc Sr (ferromagnetic in r²SCAN, unlike the real metal; the moments lower that metal by about 8 meV per Sr atom), fcc Cu and fcc Al.", "Our list of phases has no other structure of this formula, so none was compared."], "values": {"formation_energy_eV_per_atom": -0.161, "energy_above_hull_meV_per_atom": 101, "cohesive_energy_eV_per_atom": 3.09, "band_gap_eV": 0.0, "states_at_fermi_level_per_eV_per_atom": 0.6, "unenhanced_sommerfeld_coefficient_mJ_per_K2_per_mol_of_atoms": 1.41, "density_g_per_cm3": 3.71, "volume_Å3_per_atom": 26.23, "magnetic_order": "none", "dimensions_of_bonding": 3, "is_polar": false, "nearest_neighbours_Å": {"Cu–Al": 2.61, "Sr–Al": 3.35}, "neighbours": {"Sr": "6 Al (4 at 3.35 and 2 at 3.49 Å), 4 Cu (2 at 3.42 and 2 at 3.94 Å) and 5 Sr (4 at 3.78 and 1 at 4.00 Å)", "Cu": "4 Al at 2.61 Å and 8 Sr (4 at 3.42 and 4 at 3.94 Å)", "Al": "2 Cu at 2.61 Å, 2 Al at 2.63 and 2.93 Å and 6 Sr (4 at 3.35 and 2 at 3.49 Å)"}, "lowest_mixture_of_other_formulas": [{"formula": "SrCuAl2", "space_group": "Cmcm", "share_of_atoms": 0.8, "formation_energy_eV_per_atom": -0.327, "structure_is_by_analogy": true}, {"formula": "Sr", "share_of_atoms": 0.2}], "energy_above_that_mixture_meV_per_atom": 101}, "structure": {"cell": {"a": 4.509, "b": 5.558, "c": 10.468}, "sites": [["Sr", "4i", 0, 0, 0.3089], ["Cu", "2b", 0, 0.5, 0.5], ["Al", "4g", 0, 0.2363, 0]], "relaxed_in": "r²SCAN", "before_relaxation": {"source": "a calculated one from the Alexandria database", "space_group": "Immm", "cell": {"a": 4.52, "b": 5.652, "c": 10.433}, "sites": [["Sr", "4i", 0, 0, 0.3096], ["Cu", "2b", 0, 0.5, 0.5], ["Al", "4g", 0, 0.2346, 0]]}}, "notes_on_the_results": {"notes": ["No lower state came from starting with parallel or opposed spins."]}, "run_times": {"relaxation_and_ground_state": ["The learned potential PET-MAD, first guess at the structure, which DFT may not use (5 atoms): 15 s on 4 vCPUs (AMD EPYC).", "r²SCAN single point, 9 runs: from 6 s (5 atoms, 75 k-points, spin-polarised) to 36 s (10 atoms, 120 k-points, spin-polarised, light settings) on 4 vCPUs, summing to 2.1 min.", "r²SCAN single point, 2 runs (10 atoms, spin-polarised, light settings): 7 s (120 k-points) and 12 s (128 k-points) on 16 vCPUs.", "r²SCAN relaxation (5 atoms, 320 k-points, 6 steps): 9 s on 4 vCPUs (AMD EPYC).", "r²SCAN relaxation (5 atoms, 768 k-points, 5 steps): 24 s on 16 vCPUs (Intel Xeon).", "r²SCAN single point with band energies (5 atoms, 360 k-points, bands at 322 k-points): 6 s on 16 vCPUs (AMD EPYC).", "Together these used 23 vCPU-minutes."]}}